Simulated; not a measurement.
{"formula": "MnF2", "space_group": "P4_2/mnm", "property": "the optical frequencies, with the atoms that move in each", "method": {"name": "lattice dynamics at Γ, starting from the crystal as relaxed in optB88-vdW", "program": "VASP 6.6.1", "run_in": "optB88-vdW", "as_run": ["VASP calculated the vibrations at Γ from displacements in optB88-vdW, for the relaxed crystal, in its magnetic order."], "in_general": "The harmonic frequencies at the zone centre of the primitive cell are calculated in the ground state's own method and magnetic order, for a metal or an insulator. They leave out the longitudinal shift, anharmonicity and the rest of the zone, so they can't show that a crystal is stable. Against 15 or more crystals' measurements, r²SCAN's and HSE06's highest frequency was typically 2 or 3% off, more if soft. Our DFT code gives the force constants, or VASP the forces on displaced atoms, from which our own scripts take them. The scripts impose the crystal's symmetry and the acoustic sum rule, and find the modes."}, "notes": ["VASP calculated the vibrations at Γ from displacements in optB88-vdW, for the relaxed crystal, in its magnetic order."], "structure": {"cell": {"a": 4.887, "c": 3.312}, "sites": [["Mn", "2a", 0, 0, 0], ["F", "4f", 0.3032, 0.3032, 0]], "relaxed_in": "optB88-vdW", "starting_structure": "a measured one from the Crystallography Open Database"}, "values": {"lowest_optical_vibration_at_Γ_in_cm⁻¹": 47, "highest_vibration_at_Γ_without_the_longitudinal_shift_in_cm⁻¹": 454}, "notes_on_the_results": {"notes": ["Optical vibrations at Γ in cm⁻¹, each with the element that has the largest share of its kinetic energy: 47 (100% F), 111 (79% Mn), 146 (×2, 74% F), 214 (100% F), 216 (×2, 100% F), 248 (×2, 98% Mn), 255 (59% F), 301 (79% F), 309 (100% F), 348 (×2, 82% F), 454 (100% F). In a polar crystal these are the transverse frequencies.", "Each element's frequency in cm⁻¹, if one of its atoms moved in every primitive cell, all in step, with the other atoms held, as a root mean square over sites and directions: Mn 195 and F 256. That leaves out the forces between an atom and its own copies, the nearest 3.3 Å away, so an atom that moved alone could be far faster. The root mean square of all the frequencies at Γ, with the three acoustic ones as zero, is 238 cm⁻¹."]}, "run_times": {"this_calculation": ["VASP, optB88-vdW forces in one displaced cell for Γ phonons, 5 runs (6 atoms, 180 k-points, spin-polarised): 74 s to 2.8 min each on 16 vCPUs (AMD EPYC), summing to 9.2 min."]}}